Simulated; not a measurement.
{"formula": "Ba2CaCuFe2F14", "space_group": "C2/c", "property": "magnetic ground state among collinear orders", "method": {"name": "r²SCAN+U (U = 3 eV on Cu and 2.5 eV on Fe)", "program": "dft", "known_error": "On oxides and halides with a U in our tests, it told rightly whether a magnet has a net moment or is an antiferromagnet in 158 of 184, missed measured ordered moments by 0.3 μB on average, and gave an order to 10 of 11 that really have none. Its competing phases and elements may have used one too. Put on one zero, their energies agreed within 0.13 meV per atom in nine of ten, but about one magnetic run in fifty ended in another state."}, "notes": ["The moments are spins alone, and a site's is that within a sphere whose radius is about 0.4 of its atom's shortest bond.", "A label such as F1 counts that element's sites, in the structure's order.", "In our tests on five chlorides and bromides, the gap in r²SCAN with a U was up to 1.5 eV too narrow. We have tested no fluoride, whose gap may be several eV too narrow.", "Where Cu is beyond divalent, the gap and the moments can be false: r²SCAN with a U gave both to LaCuO₃, whose films are paramagnetic metals (Wang et al., arXiv:2504.07369, 2025)."], "caution": "Some of these results are doubtful; see the notes after them.", "values": {"magnetic_order": "ferrimagnetic", "kind_of_order_is_decided_in_this_method": false, "net_moment_μB_per_formula_unit": 9.0, "magnetisation_T": 0.38, "site_moments_μB": {"Cu": -0.79, "Fe": 4.06, "F1": 0.09, "F2": -0.05, "F3": 0.05, "F4": 0.09, "F5": 0.08, "F6": 0.08, "F7": 0.11}, "list_of_orders": [{"order": "spins opposed in all of the Cu–Fe pairs at 3.57 Å, none of the Fe–Fe pairs at 4.91 Å and none of the Cu–Fe pairs at 5.51 Å", "energy_meV_per_magnetic_atom": -10.4}, {"order": "spins opposed in all of the Cu–Fe pairs at 3.57 Å, all of the Fe–Fe pairs at 4.91 Å and none of the Cu–Fe pairs at 5.51 Å", "energy_meV_per_magnetic_atom": -10.1}, {"order": "the ground state's order (spins opposed in all of the Cu–Fe pairs at 3.57 Å, none of the Fe–Fe pairs at 4.91 Å and all of the Cu–Fe pairs at 5.51 Å)", "energy_meV_per_magnetic_atom": -10.1}, {"order": "parallel spins", "energy_meV_per_magnetic_atom": 0}]}, "structure": {"cell": {"a": 13.772, "b": 5.362, "c": 14.792, "beta": 91.43}, "sites": [["Ba", "8f", 0.1907, 0.4338, 0.1214], ["Ca", "4e", 0, 0.9209, 0.25], ["Cu", "4a", 0, 0, 0], ["Fe", "8f", 0.1195, 0.4756, 0.3761], ["F", "8f", 0.0101, 0.4265, 0.6561], ["F", "8f", 0.0512, 0.0679, 0.1159], ["F", "8f", 0.0841, 0.296, 0.4849], ["F", "8f", 0.1235, 0.2023, 0.2917], ["F", "8f", 0.1339, 0.2276, 0.954], ["F", "8f", 0.1593, 0.3002, 0.7773], ["F", "8f", 0.2469, 0.0827, 0.5933]], "relaxed_in": "r²SCAN+U (U = 3 eV on Cu and 2.5 eV on Fe)", "starting_structure": "a measured one from the Crystallography Open Database"}, "ground_state": {"method": "r²SCAN+U", "program": "dft", "energy_above_hull_meV_per_atom": 0}, "notes_on_the_results": {"notes": ["By their coarse meshes of k-points, the list's energies can be several meV off.", "The magnetic order is undecided, since the lowest states are too close to rank with confidence. One of them has opposed spins and no net moment, and the values are for another. Spins are opposed in all of the Cu–Fe pairs at 3.57 Å and in all at 3.76 Å.", "No state is clearly lower than this one, of those found from 21 collinear starts. The list's distances and energies, per Cu or Fe atom, are from rougher runs with fewer k-points, on the structure relaxed from parallel spins. With the full k-points, and relaxed only where that promised a gain, this state lies 10.1 meV per Cu or Fe atom below parallel spins. Relaxing this order promised next to no gain, so its structure is the one to which the parallel start relaxed. The list leaves out further states, from −9.9 up.", "The electrons with a U may settle in several states, and this is the lowest that a search found in this cell."]}}